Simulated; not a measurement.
{"formula": "YSF", "space_group": "R-3m", "property": "refractive index and optical absorption", "method": {"name": "r²SCAN by independent particles, moved to HSE06's gap, without excitons, local fields, phonons or spin–orbit coupling", "program": "dft", "known_error": "In our tests on 54 crystals with direct gaps over 1.2 eV, it missed the refractive index measured below the gap by 3% on average, while Abbe numbers were about a quarter too high, and absorption near the edge was often only half the measured."}, "notes": ["The onsets share the error of HSE06's gap. In our tests on 150 semiconductors to which it gave 1 to 4 eV, HSE06 missed the measured gap by 0.3 eV on average, and was up to about 1 eV too narrow in ionic ones.", "Coordinates of k are in the reciprocal axes of the conventional cell.", "The remaining notes are on the crystal's structure and ground state.", "The gap in r²SCAN is typically 20 to 30% too narrow, by our tests."], "caution": "The crystal's structure or ground state is in some doubt; see the notes after the results.", "structure": {"cell": {"a": 3.998, "c": 25.362}, "sites": [["Y", "3a", 0, 0, 0], ["Y", "3b", 0, 0, 0.5], ["S", "6c", 0, 0, 0.1088], ["F", "6c", 0, 0, 0.3198]], "relaxed_in": "r²SCAN", "starting_structure": "a calculated one from the Open Quantum Materials Database"}, "values": {"refractive_index_at_long_wavelengths": 2.1, "electronic_permittivity": 4.42, "refractive_index_at_589_nm": 2.18, "refractive_index_at_589_nm_by_polarisation": {"across c": 2.15, "along c": 2.25}, "birefringence_at_long_wavelengths": 0.091, "birefringence_at_589_nm": 0.1, "abbe_number": 18, "onset_of_direct_absorption_at_1_per_μm_eV": 4.16, "onset_above_band_gap_eV": 0.77, "onset_of_direct_absorption_at_10_per_μm_eV": 4.31, "direct_absorption_at_589_nm_per_μm": 0, "efficiency_of_an_ideal_solar_cell_0.5_μm_thick_by_direct_absorption_percent": 0.0}, "ground_state": {"method": "r²SCAN", "program": "dft", "energy_above_hull_meV_per_atom": 32, "magnetic_order": "none"}, "notes_on_the_results": {"notes": ["Every transition is moved up by 0.67 eV, which makes the least direct gap 4.16 eV, as in HSE06. The band gap in HSE06 is 3.39 eV, and without phonons nothing is absorbed between the two.", "The transition across r²SCAN's least direct gap, at the zone-boundary point k = (0, 0.5, 1), is allowed: its Kane energy 2|p|²/m is 1.97 eV, as a mean over polarisations (2.9 across c and 0.00 along c).", "Some polarisation reaches 1 per μm at 4.16 eV, and at 4.36 eV all of them do, a spread of 0.20 eV. By axis, it is first reached at 4.16 eV across c and 4.36 eV along c.", "Up to 11 eV, the mean ε₂, smoothed by 0.1 eV, has 5 peaks, of which the lowest in energy and the most prominent are 6.2 at 4.7 eV, 5.8 at 7.5 eV, 6.1 at 8.5 eV and 4.3 at 10.4 eV.", "The remaining notes are on the crystal's structure and ground state.", "The crystal lies 32 meV per atom above another structure of this formula, one from the Materials Project in space group P4/nmm."]}, "run_times": {"this_property": ["HSE06 single point with band energies (6 atoms, 100 k-points, bands at 2 k-points): 11 s on 16 vCPUs (AMD EPYC).", "r²SCAN single point with independent-particle optics (6 atoms, 196 k-points, 58 bands, k·p interpolation between the k-points): 22 s on 4 vCPUs (AMD EPYC).", "r²SCAN single point with independent-particle optics (6 atoms, 196 k-points, 1 k-point for the optics, 22 empty bands): 6 s on 4 vCPUs (AMD EPYC).", "Together these used 4.8 vCPU-minutes."]}}